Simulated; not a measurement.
{"formula": "C11H18O4", "space_group": "P2_1", "property": "spin–orbit splittings at the band edges", "method": {"name": "r²SCAN with spin–orbit coupling", "program": "dft", "known_error": "In our tests on 11 semiconductors with no atom heavier than tellurium, r²SCAN's split-off energies were typically 5% under the measured ones (in Carrier and Wei, arXiv:cond-mat/0403409), while its gaps are usually too narrow, and its spin splittings have had only one test against measurement (Sakano et al., arXiv:1205.3005)."}, "notes": ["The bands, and so the gap, were made self-consistent with spin–orbit coupling, with no atom moved.", "Coordinates of k are in the reciprocal axes of the conventional cell.", "The remaining notes are on the crystal's structure and ground state.", "In a crystal of molecules, the gap in r²SCAN+rVV10 was typically 35 to 45% narrower than by G₀W₀ in our tests."], "caution": "The crystal's structure or ground state is in some doubt; see the notes after the results.", "values": {"r²SCAN_gap_without_the_coupling_eV": 4.93, "r²SCAN_gap_with_the_coupling_eV": 4.93, "valence_top_at": "Γ", "conduction_bottom_at": "zone-boundary point k = (0.5, 0, 0)", "valence_spin_splitting_meV": 0, "valence_spin_splitting_coefficient_α_eV_Å": "under 0.05", "conduction_spin_splitting_meV": 0, "conduction_spin_splitting_coefficient_α_eV_Å": "under 0.05"}, "structure": {"cell": {"a": 6.287, "b": 9.233, "c": 9.171, "beta": 90.21}, "sites": [["C", "2a", 0.0373, 0, 0.3904], ["C", "2a", 0.047, 0.1122, 0.1413], ["C", "2a", 0.0846, 0.9761, 0.2324], ["C", "2a", 0.0746, 0.408, 0.5292], ["C", "2a", 0.0809, 0.0816, 0.979], ["C", "2a", 0.3136, 0.9183, 0.2064], ["C", "2a", 0.2985, 0.0145, 0.9482], ["C", "2a", 0.3371, 0.7869, 0.3019], ["C", "2a", 0.3437, 0.8833, 0.0449], ["C", "2a", 0.3203, 0.9772, 0.7874], ["C", "2a", 0.4532, 0.6994, 0.5295], ["H", "2a", 0.0248, 0.3931, 0.8092], ["H", "2a", 0.1009, 0.0984, 0.4388], ["H", "2a", 0.0722, 0.1851, 0.9204], ["H", "2a", 0.1202, 0.6445, 0.8439], ["H", "2a", 0.1081, 0.428, 0.4151], ["H", "2a", 0.1675, 0.5508, 0.143], ["H", "2a", 0.1402, 0.3137, 0.1443], ["H", "2a", 0.1389, 0.3097, 0.5769], ["H", "2a", 0.2095, 0.8914, 0.7564], ["H", "2a", 0.2376, 0.794, 0.0151], ["H", "2a", 0.2844, 0.0713, 0.719], ["H", "2a", 0.2951, 0.6897, 0.5767], ["H", "2a", 0.4283, 1.0001, 0.2421], ["H", "2a", 0.4154, 0.0983, 0.9765], ["H", "2a", 0.4309, 0.2328, 0.389], ["H", "2a", 0.4812, 0.941, 0.7621], ["H", "2a", 0.5064, 0.8461, 0.0249], ["H", "2a", 0.5034, 0.0963, 0.5196], ["O", "2a", 0.0905, 0.4919, 0.0718], ["O", "2a", 0.1859, 0.2231, 0.1901], ["O", "2a", 0.2525, 0.6703, 0.2784], ["O", "2a", 0.4506, 0.8132, 0.4213]], "relaxed_in": "r²SCAN+rVV10", "starting_structure": "a measured one from the Crystallography Open Database"}, "ground_state": {"method": "r²SCAN+rVV10", "program": "dft", "energy_above_hull_meV_per_atom": 156, "magnetic_order": "none"}, "notes_on_the_results": {"notes": ["Without the coupling, neither edge is a threefold level that lies clear of the other bands, so no split-off energy is given.", "Spins at the valence edge: the band's two branches lie within 1 meV of each other. Near Γ they have no splitting that is linear in k, or one with a coefficient under 0.05 eV Å.", "Spins at the conduction edge: the band's two branches lie within 1 meV of each other. Near the zone-boundary point k = (0.5, 0, 0) they have no splitting that is linear in k, or one with a coefficient under 0.05 eV Å.", "The remaining notes are on the crystal's structure and ground state.", "Its volume ends 11% smaller and its cell's a ends 8% shorter than in the measured structure from which it began. The calculation leaves out thermal and zero-point expansion."]}, "run_times": {"this_property": ["r²SCAN single point, 2 runs (66 atoms): 13 s (16 k-points) and 13 s (72 k-points) on 16 vCPUs.", "r²SCAN single point with band energies, 2 runs (66 atoms, 16 k-points): 32 s (bands at 56 k-points) and 34 s (bands at 36 k-points) on 16 vCPUs (Intel Xeon).", "r²SCAN+SOC single point with band energies (66 atoms, 16 k-points, with a search for the band edges over many further k-points): 83 s on 16 vCPUs (AMD EPYC).", "Together these used 47 vCPU-minutes."]}}